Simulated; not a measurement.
{"material": "monolayer WSe₂ on Zr(10-10)", "family": "contacts to monolayer semiconductors", "design": {"channel": "WSe2", "contact": "Zr", "face": "(10-10)"}, "system": "monolayer WSe₂ on Zr(10-10)", "channel": "WSe₂", "contact": "Zr", "contact_structure": "hcp", "contact_face": "(10-10)", "method": "One unstrained sheet on a slab of the contact, relaxed in r²SCAN+rVV10 by our DFT code, with 0.1 eV of Gaussian smearing, from a structure that the learned potential PET-MAD had chosen and relaxed. The free sheet's HSE06 band edges, with spin–orbit shifts from r²SCAN in VASP, are placed by the electrostatic potential at the sheet's innermost atoms. The values are the cells' weighted mean.", "check_against_measurements": {"summary": "Against published spectra of 18 monolayers on clean conductors (such as those of Bruix et al.), hole barriers were 0.20 eV off (root mean square, and 0.64 at worst), and the change from one channel to another 0.13 eV off, while three monolayer transistors' electron barriers (Xing et al. and Liu et al.) were 0.16 to 0.63 eV under the calculated ones. The change from one contact to another is much less sure: in those spectra it was 0.23 eV off, no better than predicting no change (0.20), and in devices, mostly of thicker flakes that were calculated as one sheet, it was 0.34 eV off against 0.42, a gain that rests on one laboratory's series, with only 5 of 14 large calculated changes measured at half their size or more. One more measured contact gave no result, as its relaxation didn't settle. A later comparison, with one spectrum each of MoSSe, WSSe, PtTe₂, phosphorene, arsenene and PbI₂ (such as that of Sakano et al.), was worse: their hole barriers were 0.38 eV off (0.73 for phosphorene), and a change of channel 0.41 eV, against 0.73 for predicting none. Beyond those, only the dichalcogenides of Mo and W, PtSe₂, InSe and GaSe were compared. The other properties, the metallic compounds and most of the other contacts weren't.", "properties": {"electron barrier": {"bar": "missed, with an error of 0.23 eV in a change of contact in spectra, against 0.20 for predicting no change, though it met the bar in devices and, over all the spectra, for a change of channel", "least_change_taken_as_resolved": "0.45 eV"}, "hole barrier": {"bar": "missed, with an error of 0.23 eV in a change of contact in spectra, against 0.20 for predicting no change, though it met the bar in devices and, over all the spectra, for a change of channel", "least_change_taken_as_resolved": "0.45 eV"}}, "failed": {"a barrier's change between two contacts, against spectra": "an error in a change of 0.23 eV, against a bar of 0.40 and 0.20 for predicting no change, though it beat that against devices"}}, "limits": "This is an ideal, clean and static contact to an undoped sheet, unlike a metal that is evaporated straight onto one. The free sheet's edges are moved rigidly, which leaves out the contact's screening of the gap and the mixing of their states. Barriers read from transistors can be far lower. Only pure Fe, Co and Ni have spin, and no charge density wave is looked for, though a contact's free top layer can relax into one. The sheet can shift one thin slab's work function by up to about 0.3 eV.", "caution": "Some of these results are doubtful; see the notes after them.", "definitions": "The electron barrier is the sheet's conduction edge less the Fermi level, and the hole barrier the Fermi level less its valence edge. The spacing is between the two facing planes of atoms. The work of separation parts the two without letting either relax.", "free_sheet": {"structure": "2H", "lattice_A": [3.299, 3.299], "ionisation_energy_eV": 5.229, "electron_affinity_eV": 3.48}, "values": {"electron_barrier_eV": 0.793, "hole_barrier_eV": 0.956, "work_function_of_slab_underside_eV": 3.82, "vacuum_level_change_on_adding_sheet_eV": 0.465, "rigid_work_of_separation_J_per_m2": 1.839, "spacing_between_outer_planes_A": 2.255}, "cells": [{"contact_thickness": "6 planes", "contact_strains": [0.0135, -0.0204], "area_A2": 197.9, "weight": 0.5, "values": {"electron_barrier_eV": 0.794, "hole_barrier_eV": 0.956, "work_function_of_slab_underside_eV": 3.83, "vacuum_level_change_on_adding_sheet_eV": 0.456, "rigid_work_of_separation_J_per_m2": 1.818, "spacing_between_outer_planes_A": 2.267}, "largest_force_eV_per_A": 0.015, "structure_from_learned_potential": {"cell_A": [[-3.299, 11.427, 0.0], [-14.844, -8.57, 0.0], [0.0, 0.0, 26.001]], "symbols": ["W", "Se", "Se", "W", "Se", "Se", "W", "Se", "Se", "W", "Se", "Se", "W", "Se", "Se", "W", "Se", "Se", "W", "Se", "Se", "W", "Se", "Se", "W", "Se", "Se", "W", "Se", "Se", "W", "Se", "Se", "W", "Se", "Se", "W", "Se", "Se", "W", "Se", "Se", "W", "Se", "Se", "W", "Se", "Se", "W", "Se", "Se", "W", "Se", "Se", "W", "Se", "Se", "W", "Se", "Se", "W", "Se", "Se", "Zr", "Zr", "Zr", "Zr", "Zr", "Zr", "Zr", "Zr", "Zr", "Zr", "Zr", "Zr", "Zr", "Zr", "Zr", "Zr", "Zr", "Zr", "Zr", "Zr", "Zr", "Zr", "Zr", "Zr", "Zr", "Zr", "Zr", "Zr", "Zr", "Zr", "Zr", "Zr", "Zr", "Zr", "Zr", "Zr", "Zr", "Zr", "Zr", "Zr", "Zr", "Zr", "Zr", "Zr", "Zr", "Zr", "Zr", "Zr", "Zr", "Zr", "Zr", "Zr", "Zr", "Zr", "Zr", "Zr", "Zr", "Zr", "Zr", "Zr", "Zr", "Zr", "Zr", "Zr", "Zr", "Zr", "Zr", "Zr", "Zr", "Zr", "Zr", "Zr"], "positions_A": [[-25.742, -5.154, 17.228], [-25.852, -3.276, 18.937], [-25.722, -3.225, 15.559], [-27.422, -2.373, 17.152], [-27.371, -0.337, 18.631], [-27.452, -0.345, 15.54], [-29.232, 0.59, 17.116], [-29.119, 2.393, 18.887], [-29.186, 2.458, 15.369], [-22.634, -5.156, 17.187], [-22.506, -3.333, 18.942], [-22.601, -3.218, 15.593], [-24.176, -2.305, 17.346], [-24.124, -0.416, 19.001], [-24.4, -0.356, 14.366], [-25.41, 0.385, 17.005], [-25.82, 2.38, 18.601], [-25.872, 2.51, 15.509], [-27.649, 3.466, 17.123], [-27.471, 5.257, 18.911], [-27.495, 5.339, 15.416], [-20.861, -2.437, 17.232], [-20.903, -0.454, 18.821], [-21.1, -0.5, 15.615], [-22.672, 0.67, 17.249], [-22.537, 2.457, 18.962], [-22.533, 2.324, 15.152], [-23.993, 3.278, 17.076], [-24.15, 5.251, 18.692], [-24.197, 5.363, 15.494], [-17.625, -2.3, 17.158], [-17.592, -0.463, 18.892], [-17.57, -0.454, 15.382], [-19.188, 0.358, 17.156], [-19.274, 2.39, 18.682], [-19.328, 2.318, 15.558], [-21.092, 3.361, 17.1], [-20.862, 5.225, 18.804], [-20.815, 5.209, 15.387], [-22.412, 6.253, 17.096], [-22.476, 8.076, 18.859], [-22.529, 8.207, 15.41], [-16.014, 0.524, 17.167], [-15.965, 2.402, 18.863], [-15.886, 2.35, 15.36], [-17.485, 3.322, 17.092], [-17.543, 5.208, 18.771], [-17.597, 5.199, 15.358], [-19.21, 6.119, 17.126], [-19.228, 8.07, 18.782], [-19.205, 8.104, 15.595], [-12.584, 0.461, 17.213], [-12.655, 2.438, 18.823], [-12.617, 2.445, 15.644], [-14.375, 3.38, 17.169], [-14.275, 5.3, 18.802], [-14.214, 5.25, 15.413], [-15.912, 6.195, 17.093], [-15.883, 8.058, 18.833], [-15.942, 8.103, 15.363], [-17.503, 9.026, 17.191], [-17.604, 10.964, 18.834], [-17.586, 10.973, 15.614], [-12.658, -6.07, 13.152], [-10.442, -3.816, 13.126], [-14.328, -0.473, 12.951], [-8.176, -1.601, 13.183], [-12.166, 1.898, 13.04], [-6.114, 0.874, 13.35], [-9.99, 4.179, 13.18], [0.083, 0.134, 13.278], [-4.11, 3.418, 13.378], [-7.65, 6.684, 13.197], [-1.704, 5.749, 13.054], [-5.378, 9.09, 13.238], [-15.74, -5.666, 12.406], [-13.476, -3.294, 12.452], [-17.348, 0.035, 12.418], [-11.24, -0.942, 12.453], [-15.183, 2.396, 12.458], [-9.089, 1.365, 12.364], [-12.985, 4.708, 12.343], [-2.991, 0.585, 12.482], [-6.959, 3.735, 12.281], [-10.774, 6.984, 12.305], [-4.709, 6.191, 12.306], [-5.081, -1.802, 12.391], [-13.745, -7.38, 10.465], [-11.546, -4.999, 10.465], [-15.394, -1.666, 10.465], [-9.346, -2.619, 10.465], [-13.195, 0.714, 10.465], [-7.147, -0.238, 10.465], [-10.996, 3.095, 10.465], [-4.398, 10.237, 10.465], [-4.948, 2.143, 10.465], [-8.797, 5.476, 10.465], [-2.749, 4.523, 10.465], [-6.598, 7.856, 10.465], [-1.924, 1.666, 9.682], [-14.57, -4.523, 9.682], [-3.574, 7.38, 9.682], [-12.37, -2.143, 9.682], [-16.219, 1.19, 9.682], [-10.171, 0.238, 9.682], [-14.02, 3.571, 9.682], [-4.124, -0.714, 9.682], [-7.972, 2.619, 9.682], [-11.821, 5.952, 9.682], [-5.773, 4.999, 9.682], [-6.323, -3.095, 9.682], [-14.844, -8.57, 7.792], [-12.645, -6.19, 7.792], [-16.494, -2.857, 7.792], [-10.446, -3.809, 7.792], [-14.295, -0.476, 7.792], [-8.247, -1.428, 7.792], [-12.096, 1.904, 7.792], [-5.498, 9.047, 7.792], [-6.048, 0.952, 7.792], [-9.896, 4.285, 7.792], [-3.849, 3.333, 7.792], [-7.697, 6.666, 7.792], [-3.024, 0.476, 7.0], [-15.669, -5.714, 7.0], [-4.673, 6.19, 7.0], [-13.47, -3.333, 7.0], [-17.318, 0.0, 7.0], [-11.271, -0.952, 7.0], [-15.119, 2.381, 7.0], [-5.223, -1.904, 7.0], [-9.072, 1.428, 7.0], [-12.92, 4.761, 7.0], [-6.872, 3.809, 7.0], [-10.721, 7.142, 7.0]]}, "structure_after_dft": {"cell_A": [[-3.299, 11.427, 0.0], [-14.844, -8.57, 0.0], [0.0, 0.0, 26.001]], "symbols": ["W", "Se", "Se", "W", "Se", "Se", "W", "Se", "Se", "W", "Se", "Se", "W", "Se", "Se", "W", "Se", "Se", "W", "Se", "Se", "W", "Se", "Se", "W", "Se", "Se", "W", "Se", "Se", "W", "Se", "Se", "W", "Se", "Se", "W", "Se", "Se", "W", "Se", "Se", "W", "Se", "Se", "W", "Se", "Se", "W", "Se", "Se", "W", "Se", "Se", "W", "Se", "Se", "W", "Se", "Se", "W", "Se", "Se", "Zr", "Zr", "Zr", "Zr", "Zr", "Zr", "Zr", "Zr", "Zr", "Zr", "Zr", "Zr", "Zr", "Zr", "Zr", "Zr", "Zr", "Zr", "Zr", "Zr", "Zr", "Zr", "Zr", "Zr", "Zr", "Zr", "Zr", "Zr", "Zr", "Zr", "Zr", "Zr", "Zr", "Zr", "Zr", "Zr", "Zr", "Zr", "Zr", "Zr", "Zr", "Zr", "Zr", "Zr", "Zr", "Zr", "Zr", "Zr", "Zr", "Zr", "Zr", "Zr", "Zr", "Zr", "Zr", "Zr", "Zr", "Zr", "Zr", "Zr", "Zr", "Zr", "Zr", "Zr", "Zr", "Zr", "Zr", "Zr", "Zr", "Zr", "Zr", "Zr"], "positions_A": [[-25.834, -5.163, 17.316], [-25.909, -3.288, 19.02], [-25.794, -3.222, 15.645], [-27.469, -2.356, 17.26], [-27.453, -0.349, 18.773], [-27.479, -0.372, 15.594], [-29.285, 0.535, 17.202], [-29.15, 2.386, 18.926], [-29.204, 2.427, 15.463], [-22.642, -5.166, 17.263], [-22.578, -3.31, 18.988], [-22.709, -3.209, 15.661], [-24.277, -2.27, 17.436], [-24.209, -0.397, 19.093], [-24.381, -0.395, 14.225], [-25.546, 0.438, 17.154], [-25.863, 2.412, 18.758], [-25.865, 2.498, 15.563], [-27.624, 3.428, 17.209], [-27.51, 5.252, 18.953], [-27.544, 5.32, 15.53], [-20.961, -2.401, 17.283], [-20.978, -0.403, 18.859], [-21.158, -0.436, 15.679], [-22.792, 0.7, 17.331], [-22.557, 2.472, 19.034], [-22.624, 2.35, 15.307], [-24.046, 3.342, 17.218], [-24.195, 5.294, 18.828], [-24.262, 5.355, 15.527], [-17.653, -2.276, 17.222], [-17.656, -0.426, 18.93], [-17.618, -0.419, 15.431], [-19.242, 0.441, 17.208], [-19.314, 2.437, 18.753], [-19.364, 2.374, 15.554], [-21.128, 3.374, 17.171], [-20.928, 5.268, 18.844], [-20.878, 5.248, 15.431], [-22.52, 6.268, 17.17], [-22.558, 8.121, 18.895], [-22.592, 8.244, 15.508], [-16.071, 0.563, 17.231], [-16.015, 2.412, 18.947], [-15.904, 2.361, 15.379], [-17.515, 3.298, 17.15], [-17.621, 5.226, 18.797], [-17.617, 5.23, 15.464], [-19.29, 6.195, 17.18], [-19.283, 8.108, 18.863], [-19.247, 8.148, 15.619], [-12.624, 0.499, 17.291], [-12.71, 2.433, 18.925], [-12.668, 2.45, 15.674], [-14.419, 3.34, 17.25], [-14.344, 5.294, 18.865], [-14.281, 5.264, 15.539], [-15.97, 6.295, 17.192], [-15.936, 8.085, 18.964], [-15.991, 8.121, 15.381], [-17.527, 9.002, 17.271], [-17.659, 10.976, 18.886], [-17.629, 10.976, 15.696], [-12.616, -6.096, 13.174], [-10.388, -3.817, 13.146], [-14.37, -0.5, 13.048], [-8.203, -1.568, 13.2], [-12.11, 1.873, 13.103], [-6.149, 0.955, 13.31], [-10.098, 4.154, 13.199], [0.015, 0.13, 13.225], [-4.247, 3.48, 13.468], [-7.52, 6.678, 13.238], [-1.592, 5.794, 13.062], [-5.409, 9.106, 13.258], [-15.687, -5.645, 12.287], [-13.439, -3.297, 12.448], [-17.333, 0.03, 12.431], [-11.264, -0.965, 12.393], [-15.187, 2.361, 12.404], [-9.112, 1.376, 12.302], [-12.999, 4.681, 12.302], [-2.981, 0.61, 12.384], [-6.985, 3.76, 12.21], [-10.758, 6.979, 12.218], [-4.624, 6.226, 12.247], [-5.063, -1.775, 12.325], [-13.745, -7.38, 10.468], [-11.546, -4.999, 10.468], [-15.394, -1.666, 10.468], [-9.346, -2.619, 10.468], [-13.195, 0.714, 10.468], [-7.147, -0.238, 10.468], [-10.996, 3.095, 10.468], [-4.398, 10.237, 10.468], [-4.948, 2.143, 10.468], [-8.797, 5.476, 10.468], [-2.749, 4.523, 10.468], [-6.598, 7.856, 10.468], [-1.924, 1.666, 9.562], [-14.57, -4.523, 9.562], [-3.574, 7.38, 9.562], [-12.37, -2.143, 9.562], [-16.219, 1.19, 9.562], [-10.171, 0.238, 9.562], [-14.02, 3.571, 9.562], [-4.124, -0.714, 9.562], [-7.972, 2.619, 9.562], [-11.821, 5.952, 9.562], [-5.773, 4.999, 9.562], [-6.323, -3.095, 9.562], [-14.844, -8.57, 7.728], [-12.645, -6.19, 7.728], [-16.494, -2.857, 7.728], [-10.446, -3.809, 7.728], [-14.295, -0.476, 7.728], [-8.247, -1.428, 7.728], [-12.096, 1.904, 7.728], [-5.498, 9.047, 7.728], [-6.048, 0.952, 7.728], [-9.896, 4.285, 7.728], [-3.849, 3.333, 7.728], [-7.697, 6.666, 7.728], [-3.024, 0.476, 6.862], [-15.669, -5.714, 6.862], [-4.673, 6.19, 6.862], [-13.47, -3.333, 6.862], [-17.318, 0.0, 6.862], [-11.271, -0.952, 6.862], [-15.119, 2.381, 6.862], [-5.223, -1.904, 6.862], [-9.072, 1.428, 6.862], [-12.92, 4.761, 6.862], [-6.872, 3.809, 6.862], [-10.721, 7.142, 6.862]]}}, {"contact_thickness": "8 planes", "contact_strains": [0.0135, -0.0204], "area_A2": 197.9, "weight": 0.5, "values": {"electron_barrier_eV": 0.793, "hole_barrier_eV": 0.957, "work_function_of_slab_underside_eV": 3.81, "vacuum_level_change_on_adding_sheet_eV": 0.474, "rigid_work_of_separation_J_per_m2": 1.861, "spacing_between_outer_planes_A": 2.243}, "largest_force_eV_per_A": 0.024, "structure_from_learned_potential": {"cell_A": [[-3.299, 11.427, 0.0], [-14.844, -8.57, 0.0], [0.0, 0.0, 29.057]], "symbols": ["W", "Se", "Se", "W", "Se", "Se", "W", "Se", "Se", "W", "Se", "Se", "W", "Se", "Se", "W", "Se", "Se", "W", "Se", "Se", "W", "Se", "Se", "W", "Se", "Se", "W", "Se", "Se", "W", "Se", "Se", "W", "Se", "Se", "W", "Se", "Se", "W", "Se", "Se", "W", "Se", "Se", "W", "Se", "Se", "W", "Se", "Se", "W", "Se", "Se", "W", "Se", "Se", "W", "Se", "Se", "W", "Se", "Se", "Zr", "Zr", "Zr", "Zr", "Zr", "Zr", "Zr", "Zr", "Zr", "Zr", "Zr", "Zr", "Zr", "Zr", "Zr", "Zr", "Zr", "Zr", "Zr", "Zr", "Zr", "Zr", "Zr", "Zr", "Zr", "Zr", "Zr", "Zr", "Zr", "Zr", "Zr", "Zr", "Zr", "Zr", "Zr", "Zr", "Zr", "Zr", "Zr", "Zr", "Zr", "Zr", "Zr", "Zr", "Zr", "Zr", "Zr", "Zr", "Zr", "Zr", "Zr", "Zr", "Zr", "Zr", "Zr", "Zr", "Zr", "Zr", "Zr", "Zr", "Zr", "Zr", "Zr", "Zr", "Zr", "Zr", "Zr", "Zr", "Zr", "Zr", "Zr", "Zr", "Zr", "Zr", "Zr", "Zr", "Zr", "Zr", "Zr", "Zr", "Zr", "Zr", "Zr", "Zr", "Zr", "Zr", "Zr", "Zr", "Zr", "Zr", "Zr", "Zr", "Zr", "Zr", "Zr", "Zr"], "positions_A": [[-25.836, -5.129, 20.234], [-25.945, -3.254, 21.95], [-25.796, -3.194, 18.566], [-27.492, -2.329, 20.158], [-27.481, -0.316, 21.66], [-27.508, -0.317, 18.529], [-29.308, 0.611, 20.102], [-29.219, 2.415, 21.876], [-29.26, 2.483, 18.357], [-22.687, -5.155, 20.21], [-22.599, -3.302, 21.946], [-22.702, -3.193, 18.636], [-24.283, -2.25, 20.369], [-24.229, -0.39, 22.057], [-24.398, -0.364, 17.244], [-25.525, 0.405, 20.062], [-25.919, 2.407, 21.64], [-25.937, 2.514, 18.53], [-27.726, 3.474, 20.129], [-27.562, 5.276, 21.912], [-27.57, 5.36, 18.445], [-20.949, -2.393, 20.25], [-20.992, -0.416, 21.837], [-21.211, -0.467, 18.619], [-22.791, 0.668, 20.279], [-22.632, 2.486, 21.964], [-22.642, 2.352, 18.27], [-24.116, 3.358, 20.118], [-24.234, 5.292, 21.762], [-24.284, 5.396, 18.487], [-17.716, -2.26, 20.161], [-17.684, -0.423, 21.888], [-17.674, -0.43, 18.359], [-19.285, 0.384, 20.148], [-19.348, 2.415, 21.679], [-19.432, 2.348, 18.545], [-21.162, 3.392, 20.122], [-20.946, 5.264, 21.818], [-20.926, 5.245, 18.432], [-22.534, 6.275, 20.129], [-22.563, 8.12, 21.874], [-22.626, 8.226, 18.443], [-16.126, 0.559, 20.147], [-16.058, 2.432, 21.84], [-15.972, 2.38, 18.331], [-17.578, 3.361, 20.07], [-17.633, 5.231, 21.77], [-17.703, 5.236, 18.319], [-19.293, 6.15, 20.129], [-19.314, 8.107, 21.779], [-19.31, 8.133, 18.593], [-12.666, 0.501, 20.196], [-12.749, 2.462, 21.82], [-12.693, 2.481, 18.624], [-14.457, 3.395, 20.153], [-14.372, 5.325, 21.777], [-14.3, 5.293, 18.439], [-16.027, 6.227, 20.081], [-15.976, 8.089, 21.817], [-16.03, 8.136, 18.354], [-17.596, 9.051, 20.177], [-17.699, 11.002, 21.806], [-17.682, 11.007, 18.608], [-12.642, -6.071, 16.167], [-10.437, -3.829, 16.099], [-14.336, -0.47, 15.942], [-8.176, -1.592, 16.188], [-12.16, 1.905, 16.039], [-6.123, 0.879, 16.364], [-9.974, 4.188, 16.197], [0.091, 0.159, 16.324], [-4.158, 3.45, 16.382], [-7.605, 6.661, 16.218], [-1.701, 5.738, 16.018], [-5.342, 9.093, 16.28], [-15.73, -5.67, 15.282], [-13.465, -3.293, 15.343], [-17.345, 0.042, 15.32], [-11.231, -0.936, 15.349], [-15.178, 2.407, 15.332], [-9.083, 1.376, 15.245], [-12.972, 4.705, 15.213], [-2.974, 0.592, 15.332], [-6.965, 3.724, 15.16], [-10.769, 6.992, 15.186], [-4.695, 6.204, 15.174], [-5.058, -1.792, 15.29], [-13.745, -7.38, 13.426], [-11.546, -4.999, 13.426], [-15.394, -1.666, 13.426], [-9.346, -2.619, 13.426], [-13.195, 0.714, 13.426], [-7.147, -0.238, 13.426], [-10.996, 3.095, 13.426], [-4.398, 10.237, 13.426], [-4.948, 2.143, 13.426], [-8.797, 5.476, 13.426], [-2.749, 4.523, 13.426], [-6.598, 7.856, 13.426], [-1.924, 1.666, 12.514], [-14.57, -4.523, 12.514], [-3.574, 7.38, 12.514], [-12.37, -2.143, 12.514], [-16.219, 1.19, 12.514], [-10.171, 0.238, 12.514], [-14.02, 3.571, 12.514], [-4.124, -0.714, 12.514], [-7.972, 2.619, 12.514], [-11.821, 5.952, 12.514], [-5.773, 4.999, 12.514], [-6.323, -3.095, 12.514], [-14.844, -8.57, 10.631], [-12.645, -6.19, 10.631], [-16.494, -2.857, 10.631], [-10.446, -3.809, 10.631], [-14.295, -0.476, 10.631], [-8.247, -1.428, 10.631], [-12.096, 1.904, 10.631], [-5.498, 9.047, 10.631], [-6.048, 0.952, 10.631], [-9.896, 4.285, 10.631], [-3.849, 3.333, 10.631], [-7.697, 6.666, 10.631], [-3.024, 0.476, 9.721], [-15.669, -5.714, 9.721], [-4.673, 6.19, 9.721], [-13.47, -3.333, 9.721], [-17.318, 0.0, 9.721], [-11.271, -0.952, 9.721], [-15.119, 2.381, 9.721], [-5.223, -1.904, 9.721], [-9.072, 1.428, 9.721], [-12.92, 4.761, 9.721], [-6.872, 3.809, 9.721], [-10.721, 7.142, 9.721], [-4.398, 10.237, 7.889], [-13.745, -7.38, 7.889], [-2.749, 4.523, 7.889], [-11.546, -4.999, 7.889], [-15.394, -1.666, 7.889], [-9.346, -2.619, 7.889], [-13.195, 0.714, 7.889], [-6.598, 7.856, 7.889], [-7.147, -0.238, 7.889], [-10.996, 3.095, 7.889], [-4.948, 2.143, 7.889], [-8.797, 5.476, 7.889], [-4.124, -0.714, 7.0], [-1.924, 1.666, 7.0], [-5.773, 4.999, 7.0], [-14.57, -4.523, 7.0], [-3.574, 7.38, 7.0], [-12.37, -2.143, 7.0], [-16.219, 1.19, 7.0], [-6.323, -3.095, 7.0], [-10.171, 0.238, 7.0], [-14.02, 3.571, 7.0], [-7.972, 2.619, 7.0], [-11.821, 5.952, 7.0]]}, "structure_after_dft": {"cell_A": [[-3.299, 11.427, 0.0], [-14.844, -8.57, 0.0], [0.0, 0.0, 29.057]], "symbols": ["W", "Se", "Se", "W", "Se", "Se", "W", "Se", "Se", "W", "Se", "Se", "W", "Se", "Se", "W", "Se", "Se", "W", "Se", "Se", "W", "Se", "Se", "W", "Se", "Se", "W", "Se", "Se", "W", "Se", "Se", "W", "Se", "Se", "W", "Se", "Se", "W", "Se", "Se", "W", "Se", "Se", "W", "Se", "Se", "W", "Se", "Se", "W", "Se", "Se", "W", "Se", "Se", "W", "Se", "Se", "W", "Se", "Se", "Zr", "Zr", "Zr", "Zr", "Zr", "Zr", "Zr", "Zr", "Zr", "Zr", "Zr", "Zr", "Zr", "Zr", "Zr", "Zr", "Zr", "Zr", "Zr", "Zr", "Zr", "Zr", "Zr", "Zr", "Zr", "Zr", "Zr", "Zr", "Zr", "Zr", "Zr", "Zr", "Zr", "Zr", "Zr", "Zr", "Zr", "Zr", "Zr", "Zr", "Zr", "Zr", "Zr", "Zr", "Zr", "Zr", "Zr", "Zr", "Zr", "Zr", "Zr", "Zr", "Zr", "Zr", "Zr", "Zr", "Zr", "Zr", "Zr", "Zr", "Zr", "Zr", "Zr", "Zr", "Zr", "Zr", "Zr", "Zr", "Zr", "Zr", "Zr", "Zr", "Zr", "Zr", "Zr", "Zr", "Zr", "Zr", "Zr", "Zr", "Zr", "Zr", "Zr", "Zr", "Zr", "Zr", "Zr", "Zr", "Zr", "Zr", "Zr", "Zr", "Zr", "Zr", "Zr", "Zr"], "positions_A": [[-25.886, -5.163, 20.28], [-25.958, -3.289, 21.984], [-25.832, -3.223, 18.609], [-27.512, -2.356, 20.22], [-27.504, -0.351, 21.738], [-27.509, -0.371, 18.554], [-29.322, 0.537, 20.155], [-29.203, 2.383, 21.886], [-29.247, 2.428, 18.415], [-22.684, -5.166, 20.233], [-22.623, -3.312, 21.96], [-22.758, -3.217, 18.629], [-24.318, -2.273, 20.405], [-24.258, -0.397, 22.057], [-24.387, -0.417, 17.169], [-25.599, 0.458, 20.13], [-25.909, 2.423, 21.73], [-25.908, 2.506, 18.522], [-27.672, 3.421, 20.172], [-27.561, 5.249, 21.916], [-27.59, 5.321, 18.504], [-21.009, -2.41, 20.248], [-21.024, -0.404, 21.813], [-21.211, -0.446, 18.64], [-22.851, 0.699, 20.286], [-22.602, 2.467, 21.991], [-22.674, 2.346, 18.264], [-24.093, 3.346, 20.181], [-24.236, 5.295, 21.795], [-24.306, 5.367, 18.491], [-17.695, -2.268, 20.179], [-17.701, -0.428, 21.896], [-17.662, -0.429, 18.364], [-19.277, 0.422, 20.16], [-19.36, 2.425, 21.698], [-19.422, 2.359, 18.505], [-21.18, 3.374, 20.127], [-20.966, 5.259, 21.806], [-20.92, 5.235, 18.375], [-22.555, 6.26, 20.135], [-22.596, 8.12, 21.854], [-22.636, 8.239, 18.476], [-16.127, 0.55, 20.18], [-16.066, 2.408, 21.886], [-15.946, 2.351, 18.328], [-17.568, 3.29, 20.091], [-17.664, 5.215, 21.74], [-17.667, 5.223, 18.401], [-19.338, 6.182, 20.13], [-19.33, 8.098, 21.816], [-19.298, 8.139, 18.574], [-12.67, 0.498, 20.244], [-12.764, 2.429, 21.881], [-12.71, 2.448, 18.627], [-14.461, 3.341, 20.199], [-14.392, 5.291, 21.817], [-14.314, 5.263, 18.491], [-16.012, 6.28, 20.136], [-15.984, 8.078, 21.903], [-16.034, 8.122, 18.339], [-17.582, 8.998, 20.221], [-17.708, 10.972, 21.835], [-17.675, 10.97, 18.648], [-12.629, -6.063, 16.14], [-10.387, -3.812, 16.101], [-14.398, -0.492, 16.0], [-8.196, -1.595, 16.179], [-12.11, 1.862, 16.069], [-6.179, 0.939, 16.303], [-10.103, 4.126, 16.175], [0.028, 0.172, 16.23], [-4.296, 3.497, 16.46], [-7.493, 6.688, 16.234], [-1.623, 5.818, 16.025], [-5.386, 9.116, 16.262], [-15.715, -5.64, 15.248], [-13.462, -3.296, 15.383], [-17.343, 0.048, 15.355], [-11.268, -0.973, 15.325], [-15.19, 2.379, 15.34], [-9.115, 1.364, 15.238], [-12.999, 4.682, 15.251], [-2.98, 0.602, 15.34], [-7.001, 3.76, 15.156], [-10.756, 6.963, 15.16], [-4.641, 6.231, 15.174], [-5.068, -1.789, 15.27], [-13.745, -7.38, 13.416], [-11.546, -4.999, 13.416], [-15.394, -1.666, 13.416], [-9.346, -2.619, 13.416], [-13.195, 0.714, 13.416], [-7.147, -0.238, 13.416], [-10.996, 3.095, 13.416], [-4.398, 10.237, 13.416], [-4.948, 2.143, 13.416], [-8.797, 5.476, 13.416], [-2.749, 4.523, 13.416], [-6.598, 7.856, 13.416], [-1.924, 1.666, 12.489], [-14.57, -4.523, 12.489], [-3.574, 7.38, 12.489], [-12.37, -2.143, 12.489], [-16.219, 1.19, 12.489], [-10.171, 0.238, 12.489], [-14.02, 3.571, 12.489], [-4.124, -0.714, 12.489], [-7.972, 2.619, 12.489], [-11.821, 5.952, 12.489], [-5.773, 4.999, 12.489], [-6.323, -3.095, 12.489], [-14.844, -8.57, 10.64], [-12.645, -6.19, 10.64], [-16.494, -2.857, 10.64], [-10.446, -3.809, 10.64], [-14.295, -0.476, 10.64], [-8.247, -1.428, 10.64], [-12.096, 1.904, 10.64], [-5.498, 9.047, 10.64], [-6.048, 0.952, 10.64], [-9.896, 4.285, 10.64], [-3.849, 3.333, 10.64], [-7.697, 6.666, 10.64], [-3.024, 0.476, 9.702], [-15.669, -5.714, 9.702], [-4.673, 6.19, 9.702], [-13.47, -3.333, 9.702], [-17.318, 0.0, 9.702], [-11.271, -0.952, 9.702], [-15.119, 2.381, 9.702], [-5.223, -1.904, 9.702], [-9.072, 1.428, 9.702], [-12.92, 4.761, 9.702], [-6.872, 3.809, 9.702], [-10.721, 7.142, 9.702], [-4.398, 10.237, 7.863], [-13.745, -7.38, 7.863], [-2.749, 4.523, 7.863], [-11.546, -4.999, 7.863], [-15.394, -1.666, 7.863], [-9.346, -2.619, 7.863], [-13.195, 0.714, 7.863], [-6.598, 7.856, 7.863], [-7.147, -0.238, 7.863], [-10.996, 3.095, 7.863], [-4.948, 2.143, 7.863], [-8.797, 5.476, 7.863], [-4.124, -0.714, 6.984], [-1.924, 1.666, 6.984], [-5.773, 4.999, 6.984], [-14.57, -4.523, 6.984], [-3.574, 7.38, 6.984], [-12.37, -2.143, 6.984], [-16.219, 1.19, 6.984], [-6.323, -3.095, 6.984], [-10.171, 0.238, 6.984], [-14.02, 3.571, 6.984], [-7.972, 2.619, 6.984], [-11.821, 5.952, 6.984]]}}], "notes_on_the_results": {"notes": ["in the first cell, the contact's top atoms have rearranged, by up to 0.48 Å over the learned potential's relaxation and DFT's, while the slab's underside was held flat, so the barriers and the step in the vacuum level include any change that this makes in the contact", "in the first cell, the atoms of the sheet's lowest plane lie from 1.02 to 2.49 Å over the contact's top plane, and the barriers are means over places that differ by up to 0.68 eV", "in the second cell, the contact's top atoms have rearranged, by up to 0.52 Å over the learned potential's relaxation and DFT's, while the slab's underside was held flat, so the barriers and the step in the vacuum level include any change that this makes in the contact", "in the second cell, the atoms of the sheet's lowest plane lie from 0.99 to 2.47 Å over the contact's top plane, and the barriers are means over places that differ by up to 0.66 eV", "a bond in the sheet has changed by over 10%, so the barriers only say where the free sheet's edges would lie"]}, "run_times": ["starting structure from the learned potential PET-MAD, 2 runs (135 to 159 atoms): 104 to 130 s each on 16 vCPUs (AMD EPYC).", "r²SCAN+rVV10 relaxation in our DFT code, 2 runs (135 to 159 atoms): 2,051 to 2,948 s each on 60 vCPUs (AMD EPYC).", "r²SCAN+rVV10 single point in our DFT code, 2 runs (135 to 159 atoms): 188 to 278 s each on 60 vCPUs (AMD EPYC).", "r²SCAN+rVV10 single points on the whole and its two parts in our DFT code, 2 runs (135 to 159 atoms): 317 to 661 s each on 60 vCPUs (AMD EPYC)."]}